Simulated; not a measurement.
{"formula": "SiC", "space_group": "F-43m", "property": "the optical frequencies, with the atoms that move in each", "method": {"name": "lattice dynamics at Γ, starting from the crystal as relaxed in vdW-DF2", "program": "VASP 6.6.1", "run_in": "vdW-DF2", "as_run": ["VASP calculated the vibrations at Γ from displacements in vdW-DF2, for the relaxed crystal."], "in_general": "The harmonic frequencies at the zone centre of the primitive cell are calculated in the ground state's own method and magnetic order, for a metal or an insulator. They leave out the longitudinal shift, anharmonicity and the rest of the zone, so they can't show that a crystal is stable. Against 15 or more crystals' measurements, r²SCAN's and HSE06's highest frequency was typically 2 or 3% off, more if soft. Our DFT code gives the force constants, or VASP the forces on displaced atoms, from which our own scripts take them. The scripts impose the crystal's symmetry and the acoustic sum rule, and find the modes."}, "notes": ["VASP calculated the vibrations at Γ from displacements in vdW-DF2, for the relaxed crystal."], "values": {"lowest_optical_vibration_at_Γ_in_cm⁻¹": 749, "highest_vibration_at_Γ_without_the_longitudinal_shift_in_cm⁻¹": 749}, "structure": {"cell": {"a": 4.424}, "sites": [["Si", "4a", 0, 0, 0], ["C", "4c", 0.25, 0.25, 0.25]], "relaxed_in": "vdW-DF2", "starting_structure": "a measured one from the Crystallography Open Database"}, "notes_on_the_results": {"notes": ["Optical vibrations at Γ in cm⁻¹: 749 (×3). Its kinetic energy is 70% C and 30% Si. In a polar crystal these are the transverse frequencies.", "Each element's frequency in cm⁻¹, if one of its atoms moved in every primitive cell, all in step, with the other atoms held, as a root mean square over sites and directions: Si 410 and C 627. That leaves out the forces between an atom and its own copies, the nearest 3.1 Å away, so an atom that moved alone could be far faster. The root mean square of all the frequencies at Γ, with the three acoustic ones as zero, is 530 cm⁻¹."]}, "run_times": {"this_calculation": ["VASP, vdW-DF2 forces in one displaced cell for Γ phonons, 2 runs (2 atoms, 432 k-points): 12 to 15 s each on 16 vCPUs (AMD EPYC)."]}}